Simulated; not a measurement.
{"formula": "Ba2TmCu3O7", "space_group": "Pmmm", "property": "surface energy and work function", "of": {"face": "(0 1 1)", "terminations": ["half a plane of Ba, with Cu at 0.15 Å beneath it as cut", "half a plane of Ba, with O at 0.58 Å beneath it as cut"]}, "method": {"name": "r²SCAN on a slab", "program": "our DFT code", "known_error": "In our r²SCAN tests on four faces of Fe and Ni, work functions were 0.25 to 1.0 eV too low, and Fe's mean surface energy matched measurement; other magnets' are untested."}, "notes": ["The slab was started in the crystal's magnetic order, and no other was tried at the face.", "The surface stress is rough: in our test on one face of a metal, it went from 0.8 to 1.9 N/m with the mesh and the thickness.", "The moments are sizes, for each element's outermost atoms, however deep those lie. Each is within a sphere whose radius is about 0.4 of its atom's shortest bond, so a change in that bond at the face changes the value by that alone.", "The cut leaves half of one plane on each side, and a face that ends in a whole plane can have very different values.", "The cut breaks 17.2 Ba–O (2.72 to 3.00 Å), 8.6 Cu–O (1.93 to 2.30 Å) and 4.3 Tm–O (2.37 Å) bonds per nm², for the two new faces together.", "The slab's two sides differ, so its energy and stress are their means, and any pair of numbers is in the order of the terminations.", "The slab is bare and stoichiometric. A learned potential (PET-OMat) chose its cut and starting positions, from which r²SCAN relaxed it, with its middle held. A reconstruction may have been missed, and no other thickness was tried.", "The remaining notes are on the crystal's structure and ground state.", "Tm is calculated as trivalent, with its 4f electrons held in the core, so their moment and levels are left out. Its PAW file is pslibrary's, regenerated with an added f projector that was set by agreement with VASP.", "Without a U, r²SCAN can turn an insulating oxide or halide with moments into a metal.", "r²SCAN can give a metal moments that are too large, or that the real one lacks, and can choose the wrong order."], "values": {"mean_surface_energy_J_per_m2": 1.14, "work_function_eV": [3.91, 4.04], "mean_tensile_surface_stress_averaged_over_directions_N_per_m": 1.8, "outer_atoms_move_out_from_slab_middle_A": [{"Ba": -0.06}, {"Ba": -0.02}], "moment_within_spheres_of_topmost_atoms_μB": [{"Cu": 0.37}, {"Cu": 0.45}], "their_moment_within_spheres_in_the_crystal_μB": [{"Cu": 0.42}, {"Cu": 0.0}]}, "structure": {"cell": {"a": 3.798, "b": 3.854, "c": 11.609}, "sites": [["Ba", "2q", 0, 0, 0.3169], ["Tm", "1a", 0, 0, 0], ["Cu", "1h", 0.5, 0.5, 0.5], ["Cu", "2t", 0.5, 0.5, 0.1425], ["O", "1d", 0.5, 0, 0.5], ["O", "2r", 0, 0.5, 0.1187], ["O", "2s", 0.5, 0, 0.1193], ["O", "2t", 0.5, 0.5, 0.3405]], "relaxed_in": "r²SCAN", "starting_structure": "a calculated one from the Materials Project", "slab": {"atoms": 78, "thickness_A": 11.0, "surface_cell": {"a": 7.6, "b": 12.23, "gamma": 90.0}}}, "ground_state": {"method": "r²SCAN", "program": "our DFT code", "energy_above_hull_meV_per_atom": 14, "magnetic_order_without_4f_moments": "antiferromagnetic"}, "notes_on_the_results": {"notes": ["Another cut of this face gives 1.25 J/m², as the mean of its two sides.", "Another cut of this face gives 1.15 J/m²."]}, "run_times": {"this_property": ["The learned potential PET-OMat, first guess at the structure, which DFT may not use (26 atoms): 10 s on 4 vCPUs (AMD EPYC).", "The learned potential PET-OMat, screening and relaxations of candidate slabs, 4 runs: from 46 s (at most 96 atoms, 1 face) to 9.1 min (at most 140 atoms, 6 faces) on 16 vCPUs, summing to 14 min.", "Our DFT code, r²SCAN relaxation in a fixed cell, 6 runs (spin-polarised, cell with vacuum): from 67 s (26 atoms, 49 k-points, 4 steps) to 15 min (78 atoms, 15 k-points, 13 steps) on 16 vCPUs (AMD EPYC), summing to 43 min.", "Our DFT code, r²SCAN single point, 8 runs (spin-polarised): from 76 s (26 atoms, 100 k-points, cell with vacuum) to 12 min (78 atoms, 40 k-points, cell with vacuum) on 16 vCPUs, summing to 46 min.", "Together these used 28 vCPU-hours.", "These runs were for 5 cuts of its faces together."]}}